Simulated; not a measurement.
{"film": "borophosphosilicate glass with three B and two P to 14 Si", "gas": "O₂", "method": "Plane-wave PAW DFT in VASP 6.6.1, at Γ, in fixed periodic cells with one neutral molecule or atom of the gas. The learned potential PET-MAD-S 1.6, with D3, proposed the sites and paths, and chose the optimiser's steps. It knows no spin, so it was shown N₂ in place of O₂. The search can therefore miss places where O₂ takes an electron from the film or reacts with it. Any structure here was then relaxed on r²SCAN+rVV10's own forces, with a cutoff of 400 eV and VASP's standard PAW datasets for most non-metals. Those settings also gave the vibrations, and leave multiple bonds such as N₂'s about 1% too long. Energies are single points at those structures, with more accurate datasets and a cutoff of 600 eV, in r²SCAN+rVV10, rev-vdW-DF2, PBE0-D3(BJ) and r²SCAN. The last lacks long-range dispersion, and any of them may prefer another site or path than the first's. O₂ is held in its triplet. Energies have no zero-point or thermal term, unless they say so.", "cells": "The film is modelled by 5 periodic cells, with no surface, which were chosen from 12 for a low energy and a wide gap. Each was built from chosen groups, with no dangling bond, by Wooten, Winer and Weaire's bond switching on our own rough springs, at a chosen 2.18 g/cm³, so its chemistry is assumed, and a deposited film has more defects. The learned potential PET-MAD-S 1.6 then relaxed each, with or without a brief anneal, and kept whichever of 40 or more local disturbances lowered it, and r²SCAN+rVV10 relaxed it to zero stress. This case tried 5 of them, with their atoms relaxed again in VASP.", "check_against_measurements": "This case has no verdict of its own. r²SCAN+rVV10's medians, with zero-point energy, were compared with measurements by marks that were set beforehand. Plain, melt-quenched amorphous SiO₂ passes, against silica glass. For He, Ne, H₂, O₂, Ar and N₂ the barriers to diffusion are off by 0.11 eV (14%) on average, and the permeabilities, at 200 to 1,000 °C, by a factor of 5. With Kr too, the permeabilities' activation energies are off by 0.16 eV (19%). Ar's barriers are too high, and O₂'s and N₂'s too low. SiO₂ of ordinary density that was built by bond switching is too open: its permeabilities are about 30 times too high, and their activation energies just miss their mark of 25%. A looser set of four barriers to diffusion, whose real films may differ from these cells, is off by 44%, and misses its mark of 35%. He's in amorphous ZrSiO₄ is within 1%, and water's is too low by under 10% in SiO₂ and by about a quarter in porous SiCOH, but H₂'s in hydrogenated carbon is six times too high. Against membranes that probably have pores or defects, with no mark, the activation energies of He and H₂ in SiC:H are six to eight times too high, and in the most methylated SiCOH, He's is about 20% too high and CO₂'s a third of the measured one. So a deposited film may pass a gas far more easily than these cells do.", "known_errors": "These are of the barrier to permeation in r²SCAN+rVV10, with percentages of the values' mean size. A case's cells scatter by 0.42 eV (37%) on average, as a standard deviation, so a median of five is itself rough. In cells of 22 films, nearly all of light elements, eight k-points or single points in a second code (our DFT code) each moved it by under 0.01 eV (under 1%) on average. Relaxing at the final settings moved it by 0.02 eV (1%), mostly through one cell that fell by a fifth. In the learned potential, eight copies of the cell with one molecule lowered it by 0.04 eV (3%) on average, and by up to 0.12 eV, in the 20 that converged. A harder search from another seed gave the same value, to 0.03 eV, in 24 of 28 cells, a lower one in two, a higher one in one, and no path in one. ", "film_alone": {"atoms_in_a_cell": {"Si": 28, "B": 6, "P": 4, "O": 75}, "density_g_per_cm3": 2.26, "median_gap_at_Γ_eV": {"r²SCAN+rVV10": 5.76, "rev-vdW-DF2": 5.02, "PBE0-D3(BJ)": 7.77, "r²SCAN": 5.89}}, "definitions": "A cell's path is the lowest that was found on which the gas can go on without end, in any one direction, through the periodic film. A window is a narrow place between two voids, and a top is a maximum of the energy along a path. The barrier to permeation is the highest top's energy minus the free gas's, and is negative where the whole path lies below that. The barrier to diffusion is that top's energy minus the cell's lowest site's, for a gas that has come to equilibrium among the sites. The gas has to stay whole, with no new covalent bond, though it may bind to a metal's ion, and H₂O, NH₃, HF and H₂ to any cation. Nothing here includes pinholes, cracks, grain boundaries, pores wider than a cell or transport after a reaction, any of which can carry far more in a real film. The potential searched the windows, dropping any hop in which the gas reacts, and it alone shows that a path joins up. DFT converged those of its tops that could be the highest, and their rivals, and then relaxed to both sides of the highest. A ring is a loop of the film's bonds at that top. The gas is followed in straight lines from the top to the minima on both sides, and may cross the smallest ring well before or after the top, which counts only if that ring is still whole. A larger ring is also named if one was found around the gas at the top. A top's lowest vibration is taken for the one along the path, and is left out. The gas's vibrations are harmonic, with the film held. One whose force constant is negative or under 0.05 eV/Å² is listed as soft, and is raised to that wherever it's used. The film's strain energy is that of its atoms as they stand, with the gas taken away, minus the relaxed film's. Two of the film's atoms count as bonded up to 0.33 Å beyond their covalent radii's sum, but not a metal to a metal, Si or Ge, nor two cations that only share an edge. A bond is listed as broken or made only if their distance also changes by more than 0.5 Å.", "cells_with_a_value": 5, "median_barrier_to_permeation_eV": {"r²SCAN+rVV10": 0.46, "rev-vdW-DF2": 0.61, "PBE0-D3(BJ)": 0.69, "r²SCAN": 0.71}, "methods_with_dispersion_agree_on_that": {"on_the_sign": true, "spread_eV": 0.23, "as_a_percent_of_r²SCAN+rVV10's": 50}, "median_barrier_to_diffusion_eV": {"r²SCAN+rVV10": 0.71, "rev-vdW-DF2": 0.81, "PBE0-D3(BJ)": 0.83, "r²SCAN": 0.74}, "r²SCAN+rVV10's_medians_with_the_gas's_zero-point_energy_eV": {"permeation": 0.51, "diffusion": 0.73}, "rough_permeability": {"about": "By transition-state theory at each cell's highest top alone: (kT/h) × (q_top/q_gas) × exp(−E/kT) × L²/(3V) ÷ RT. E is the barrier to permeation with no zero-point energy, L the path's repeat and V the cell's volume. q_top is the partition function of the gas's vibrations there, less the lowest, and q_gas the free ideal gas's in a unit volume, both from the bottoms of their wells. Every method takes r²SCAN+rVV10's vibrations. For a dilute gas, the flux through a film is this times the difference in pressure, divided by the thickness. It leaves out other paths and tops, tunnelling, the film's own motion and any change in the film on heating. It's therefore uncertain by a power of ten at best, and by many where the barrier is high, the film is cold or the cells differ.", "median_log10_of_mol_per_m_s_Pa": {"25 °C": {"r²SCAN+rVV10": -23.6, "rev-vdW-DF2": -26.1, "PBE0-D3(BJ)": -27.4, "r²SCAN": -27.8}, "200 °C": {"r²SCAN+rVV10": -20.4, "rev-vdW-DF2": -22.0, "PBE0-D3(BJ)": -22.8, "r²SCAN": -23.1}, "400 °C": {"r²SCAN+rVV10": -18.7, "rev-vdW-DF2": -19.8, "PBE0-D3(BJ)": -20.4, "r²SCAN": -20.6}, "900 °C": {"r²SCAN+rVV10": -16.9, "rev-vdW-DF2": -17.5, "PBE0-D3(BJ)": -17.9, "r²SCAN": -18.0}}, "r²SCAN+rVV10's_in_each_cell": {"25 °C": [-23.6, -34.0, -27.6, -22.2, -20.4], "200 °C": [-20.4, -27.2, -22.9, -19.6, -18.3], "400 °C": [-18.7, -23.7, -20.4, -18.2, -17.2], "900 °C": [-16.9, -20.0, -17.9, -16.7, -15.9]}}, "by_cell": {"cell 1": {"search": "The potential tried 71 windows and relaxed 16 hops among 35 sites, in 19,370 force calls. The path repeats after 16.4 Å. DFT was run at 1 of its 7 tops, and at 0 of rival paths.", "highest_top": {"energy_above_the_free_gas_eV": {"r²SCAN+rVV10": 0.46, "rev-vdW-DF2": 0.61, "PBE0-D3(BJ)": 0.69, "r²SCAN": 0.71}, "r²SCAN+rVV10": {"it_is": "a converged saddle", "zero-point_energy_above_the_free_gas's_eV": 0.05, "gas's_wavenumbers_per_cm": [110, 190, 240, 250, 1620], "gas's_bonds_Å": [1.225], "nearest_contacts_Å": "O···O 2.50, O···O 2.67, O···B 2.69, O···O 2.74, O···O 2.77, O···O 2.78", "gas's_Bader_charge": -0.04, "gas's_share_of_its_free_spin": 0.98, "from_its_centre_to_the_untouched_film's_nearest_atom_Å": 1.99, "film's_largest_move_Å": "O 0.51", "film's_strain_energy_eV": 0.31, "film's_bonds_changed": "none", "gas's_atoms_from_its_centre_Å": "O 0.18 0.43 0.39; O -0.18 -0.43 -0.39", "film's_atoms_within_4_Å_of_that_centre": "O 1.79 -1.41 0.94; O -0.47 1.98 -1.68; O -2.54 -0.63 1.06; Si -1.89 1.99 -0.91; O -2.69 0.59 -0.96; B -2.86 -0.57 -0.26; O -0.55 -2.03 2.06; O -1.66 2.45 0.64; O 2.06 -1.69 -1.45; O 1.15 0.32 -2.89; Si 1.02 -2.31 2.07; P 2.88 -1.59 -0.14; O -1.41 1.15 2.85; Si 1.45 -1.24 -2.89; Si -2.14 -1.85 2.06; Si 0.39 1.72 -3.03; O 3.57 -0.18 -0.18; P -2.01 2.27 2.15; O 0.10 -2.08 -3.14; O -3.38 -1.66 -0.89"}}, "barrier_to_diffusion_eV": {"r²SCAN+rVV10": 0.71, "rev-vdW-DF2": 0.81, "PBE0-D3(BJ)": 0.83, "r²SCAN": 0.74}, "the_step_across_that_top_in_r²SCAN+rVV10": {"gas's_move_Å": 4.5, "film's_largest_move_Å": 0.3, "smallest_ring_found_that_the_gas_passes_through": "Si₅BPO₇", "top_above_the_minima_on_its_two_sides,_at_the_relaxations'_settings_eV": [0.7, 0.29]}}, "cell 2": {"search": "The potential tried 72 windows and relaxed 30 hops among 30 sites, in 31,722 force calls. The path repeats after 11.6 Å. DFT was run at 1 of its 6 tops, and at 0 of rival paths.", "highest_top": {"energy_above_the_free_gas_eV": {"r²SCAN+rVV10": 1.03, "rev-vdW-DF2": 1.16, "PBE0-D3(BJ)": 1.31, "r²SCAN": 1.3}, "r²SCAN+rVV10": {"it_is": "a converged saddle", "zero-point_energy_above_the_free_gas's_eV": 0.06, "gas's_wavenumbers_per_cm": [190, 220, 260, 290, 1600], "gas's_bonds_Å": [1.227], "nearest_contacts_Å": "O···O 2.43, O···O 2.54, O···O 2.55, O···B 2.57, O···O 2.60, O···O 2.69", "gas's_Bader_charge": -0.06, "gas's_share_of_its_free_spin": 0.97, "from_its_centre_to_the_untouched_film's_nearest_atom_Å": 1.82, "film's_largest_move_Å": "O 0.67", "film's_strain_energy_eV": 0.6, "film's_bonds_changed": "none", "gas's_atoms_from_its_centre_Å": "O 0.60 -0.09 0.10; O -0.60 0.09 -0.10", "film's_atoms_within_4_Å_of_that_centre": "O 0.22 2.31 0.85; O 0.48 -2.28 1.16; B 0.61 1.67 1.97; O 0.96 1.86 -1.72; O 1.41 -0.52 -2.33; O -0.33 0.91 2.63; O -1.89 -2.05 0.35; O -0.75 0.49 -2.77; O -0.54 -2.32 -1.87; Si 0.49 2.96 -0.60; P 0.76 0.82 -2.87; P -1.01 -2.63 1.51; Si 1.03 -2.12 -2.18; Si -2.03 -2.26 -1.28; O -1.30 -1.60 2.64; O -2.76 -0.96 -1.94; O 1.89 -2.79 -0.97; O 1.90 1.77 2.38; Si -0.49 -0.45 3.47; Si 1.85 -2.99 0.64; Si -2.31 0.18 -3.00; O -0.87 3.74 -0.97"}}, "barrier_to_diffusion_eV": {"r²SCAN+rVV10": 1.32, "rev-vdW-DF2": 1.42, "PBE0-D3(BJ)": 1.52, "r²SCAN": 1.39}, "the_step_across_that_top_in_r²SCAN+rVV10": {"gas's_move_Å": 5.2, "film's_largest_move_Å": 0.5, "smallest_ring_found_that_the_gas_passes_through": "Si₄BP₂O₇", "top_above_the_minima_on_its_two_sides,_at_the_relaxations'_settings_eV": [0.59, 0.95]}}, "cell 3": {"search": "The potential tried 73 windows and relaxed 33 hops among 29 sites, in 34,392 force calls. The path repeats after 16.3 Å. DFT was run at 1 of its 10 tops, and at 4 of rival paths.", "highest_top": {"energy_above_the_free_gas_eV": {"r²SCAN+rVV10": 0.69, "rev-vdW-DF2": 0.94, "PBE0-D3(BJ)": 0.88, "r²SCAN": 0.95}, "r²SCAN+rVV10": {"it_is": "a converged saddle", "zero-point_energy_above_the_free_gas's_eV": 0.05, "gas's_wavenumbers_per_cm": [130, 150, 220, 280, 1620], "gas's_bonds_Å": [1.226], "nearest_contacts_Å": "O···B 2.48, O···O 2.52, O···O 2.59, O···O 2.67, O···O 2.70, O···O 2.74", "gas's_Bader_charge": -0.05, "gas's_share_of_its_free_spin": 0.98, "from_its_centre_to_the_untouched_film's_nearest_atom_Å": 2.05, "film's_largest_move_Å": "O 0.77", "film's_strain_energy_eV": 0.5, "film's_bonds_changed": "none", "gas's_atoms_from_its_centre_Å": "O 0.44 -0.19 0.38; O -0.44 0.19 -0.38", "film's_atoms_within_4_Å_of_that_centre": "B 1.93 1.39 -0.82; O -1.32 -1.07 1.95; O -1.11 1.45 1.96; O 2.38 0.20 -1.30; O 1.02 2.09 -1.55; O 2.30 1.91 0.38; P -1.93 0.32 2.32; O -0.87 -2.09 -2.06; O -0.49 -3.02 0.33; O 1.55 -2.41 -1.12; O -2.86 -0.96 -0.74; Si 0.08 -3.03 -1.18; Si -1.40 -2.64 1.57; Si 2.73 -1.37 -1.45; Si -2.24 -1.30 -2.19; O -2.06 0.11 -3.00; B 0.80 2.21 -2.87; O -3.35 0.26 1.64; O 0.36 -0.20 -3.75; Si -3.93 -0.17 0.16; O -0.55 2.09 -3.30; P -0.83 0.64 -3.82"}}, "barrier_to_diffusion_eV": {"r²SCAN+rVV10": 1.02, "rev-vdW-DF2": 1.16, "PBE0-D3(BJ)": 1.04, "r²SCAN": 1.02}, "the_step_across_that_top_in_r²SCAN+rVV10": {"gas's_move_Å": 4.2, "film's_largest_move_Å": 0.6, "smallest_ring_found_that_the_gas_passes_through": "Si₆B₂PO₉", "larger_ring_found_around_the_gas_at_the_top": "Si₅B₃P₂O₁₀", "top_above_the_minima_on_its_two_sides,_at_the_relaxations'_settings_eV": [0.34, 0.69]}}, "cell 4": {"search": "The potential tried 71 windows and relaxed 9 hops among 21 sites, in 14,397 force calls. The path repeats after 12.0 Å. DFT was run at 1 of its 4 tops, and at 0 of rival paths.", "highest_top": {"energy_above_the_free_gas_eV": {"r²SCAN+rVV10": 0.36, "rev-vdW-DF2": 0.51, "PBE0-D3(BJ)": 0.59, "r²SCAN": 0.61}, "r²SCAN+rVV10": {"it_is": "a converged saddle", "zero-point_energy_above_the_free_gas's_eV": 0.05, "gas's_wavenumbers_per_cm": [150, 160, 220, 260, 1620], "gas's_bonds_Å": [1.225], "nearest_contacts_Å": "O···B 2.46, O···O 2.64, O···O 2.65, O···O 2.70, O···O 2.75, O···O 2.76", "gas's_Bader_charge": -0.03, "gas's_share_of_its_free_spin": 0.98, "from_its_centre_to_the_untouched_film's_nearest_atom_Å": 2.21, "film's_largest_move_Å": "O 0.44", "film's_strain_energy_eV": 0.23, "film's_bonds_changed": "none", "gas's_atoms_from_its_centre_Å": "O 0.11 -0.56 0.23; O -0.11 0.56 -0.23", "film's_atoms_within_4_Å_of_that_centre": "O -0.26 0.84 2.45; O 2.57 0.13 -0.65; B -0.83 -0.41 2.50; O 1.11 -1.27 -2.11; O -1.49 -1.68 -1.79; O -2.07 -0.61 1.93; Si -0.36 -1.04 -2.76; O 2.22 1.33 1.57; O -0.61 0.55 -2.93; O -2.39 1.76 0.92; Si -3.06 0.30 1.01; O -3.27 -0.33 -0.45; P 2.61 -0.81 -1.90; Si 1.18 1.50 2.77; O -0.18 -1.45 3.11; Si 3.28 1.20 0.35; Si -3.09 -1.43 -1.62; O -2.52 2.19 -1.98"}}, "barrier_to_diffusion_eV": {"r²SCAN+rVV10": 0.66, "rev-vdW-DF2": 0.74, "PBE0-D3(BJ)": 0.77, "r²SCAN": 0.69}, "the_step_across_that_top_in_r²SCAN+rVV10": {"gas's_move_Å": 7.1, "film's_largest_move_Å": 0.1, "smallest_ring_found_that_the_gas_passes_through": "Si₅BPO₇", "top_above_the_minima_on_its_two_sides,_at_the_relaxations'_settings_eV": [0.62, 0.65]}}, "cell 5": {"search": "The potential tried 71 windows and relaxed 16 hops among 21 sites, in 17,145 force calls. The path repeats after 16.9 Å. DFT was run at 2 of its 6 tops, and at 0 of rival paths.", "highest_top": {"energy_above_the_free_gas_eV": {"r²SCAN+rVV10": 0.28, "rev-vdW-DF2": 0.42, "PBE0-D3(BJ)": 0.46, "r²SCAN": 0.52}, "r²SCAN+rVV10": {"it_is": "a converged saddle", "zero-point_energy_above_the_free_gas's_eV": 0.04, "gas's_wavenumbers_per_cm": [120, 140, 210, 240, 1630], "gas's_bonds_Å": [1.224], "nearest_contacts_Å": "O···O 2.57, O···O 2.68, O···O 2.69, O···O 2.70, O···O 2.73, O···O 2.88", "gas's_Bader_charge": -0.03, "gas's_share_of_its_free_spin": 0.98, "from_its_centre_to_the_untouched_film's_nearest_atom_Å": 2.42, "film's_largest_move_Å": "O 0.44", "film's_strain_energy_eV": 0.2, "film's_bonds_changed": "none", "gas's_atoms_from_its_centre_Å": "O 0.36 -0.39 -0.31; O -0.36 0.39 0.31", "film's_atoms_within_4_Å_of_that_centre": "O 1.42 -0.97 1.96; O -1.16 -1.88 1.52; O -1.55 -0.43 -2.18; O 0.92 1.14 -2.46; O 0.79 2.74 -0.48; P 0.26 2.39 -1.78; Si 0.34 -2.16 2.09; O -1.32 2.09 -1.81; P -2.26 0.83 -2.15; O 0.93 -3.37 1.21; O -3.40 0.94 -1.12; Si -2.66 -2.41 1.30; Si 3.03 -1.02 2.19; O -2.66 0.94 2.68; O -3.07 -2.38 -0.29; Si 0.69 0.32 -3.88"}}, "barrier_to_diffusion_eV": {"r²SCAN+rVV10": 0.59, "rev-vdW-DF2": 0.65, "PBE0-D3(BJ)": 0.66, "r²SCAN": 0.62}, "the_step_across_that_top_in_r²SCAN+rVV10": {"gas's_move_Å": 4.7, "film's_largest_move_Å": 0.5, "smallest_ring_found_that_the_gas_passes_through": "Si₇BP₃O₁₁", "top_above_the_minima_on_its_two_sides,_at_the_relaxations'_settings_eV": [0.45, 0.28]}}}, "run_times": ["r²SCAN+rVV10 relaxation and vibrations of the free gas, in VASP (2 atoms): 442 s on 16 vCPUs (AMD EPYC).", "single points in r²SCAN+rVV10, then rev-vdW-DF2, then r²SCAN, then PBE0-D3(BJ), in VASP, 16 runs (2 to 115 atoms): 340 to 3,751 s each on 16 vCPUs (AMD EPYC, Intel Xeon).", "r²SCAN+rVV10 relaxation of the film alone, in VASP, 12 runs (113 atoms): 315 to 2,416 s each on 16 vCPUs (AMD EPYC, Intel Xeon).", "the search for sites and paths with the learned potential PET-MAD-S 1.6, 5 runs (115 atoms): 2,172 to 5,203 s each on 16 vCPUs (AMD EPYC, Intel Xeon).", "r²SCAN+rVV10 relaxation of the gas at a site, in VASP, 17 runs (115 atoms): 403 to 1,279 s each on 16 vCPUs (AMD EPYC, Intel Xeon).", "r²SCAN+rVV10 search for the saddle at a top, in VASP, 10 runs (115 atoms): 919 to 5,218 s each on 16 vCPUs (AMD EPYC, Intel Xeon).", "r²SCAN+rVV10 relaxations from both sides of the highest top, in VASP, 5 runs (115 atoms): 2,901 to 5,470 s each on 16 vCPUs (AMD EPYC).", "single points in r²SCAN+rVV10, in VASP, 10 runs (113 atoms): 209 to 316 s each on 16 vCPUs (AMD EPYC, Intel Xeon).", "r²SCAN+rVV10 vibrations of the gas in the held film, in VASP, 10 runs (115 atoms): 1,166 to 2,523 s each on 16 vCPUs (AMD EPYC, Intel Xeon)."]}